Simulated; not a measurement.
{"formula": "Tl2GeCl4", "space_group": "I4/mmm", "property": "Bader charges", "method": {"name": "r²SCAN+rVV10, with Bader's analysis of the density", "program": "our DFT code", "known_error": "In our tests on over 100 crystals, our DFT code's and VASP's mean charges of an element differed by 0.01 e in the median, and by about 0.3 e at most, in perchlorates, where our DFT code's match a calculation with all the electrons."}, "notes": ["A Bader charge is not an oxidation state: in a salt it's usually smaller, and in an alloy it also counts how the atoms share the space.", "Our own script averages the atoms' charges, and gives any maximum of the density on a bond between two like atoms of a non-metal or metalloid to those atoms.", "The values leave out spin–orbit coupling.", "The remaining notes are on the crystal's structure and ground state.", "Without spin–orbit coupling, the gap in r²SCAN+rVV10 of a halide of Tl or Pb is typically about 10% too narrow."], "structure": {"cell": {"a": 5.12, "c": 15.768}, "sites": [["Tl", "4e", 0, 0, 0.3583], ["Ge", "2a", 0, 0, 0], ["Cl", "4c", 0, 0.5, 0], ["Cl", "4e", 0, 0, 0.1673]], "relaxed_in": "r²SCAN+rVV10", "starting_structure": "a calculated one from the Open Quantum Materials Database"}, "values": {"mean_charges_e": {"Tl": 0.78, "Ge": 1.18, "Cl": -0.69}, "mean_basin_volumes_Å3": {"Tl": 33.2, "Ge": 14.8, "Cl": 30.7}}, "ground_state": {"method": "r²SCAN+rVV10", "program": "our DFT code", "energy_above_hull_meV_per_atom": 64, "magnetic_order": "none"}, "run_times": {"this_property": ["Our DFT code, r²SCAN+rVV10 single point with Bader charges (7 atoms, 200 k-points): 20 s on 4 vCPUs (Intel Xeon)."]}}